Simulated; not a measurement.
{"formula": "RbPbRhF6", "space_group": "Imma", "property": "spin–orbit splittings at the band edges", "method": {"name": "r²SCAN with spin–orbit coupling", "program": "dft", "known_error": "In our tests on 11 semiconductors with no atom heavier than tellurium, r²SCAN's split-off energies were typically 5% under the measured ones (in Carrier and Wei, arXiv:cond-mat/0403409), while its gaps are usually too narrow, and its spin splittings have had only one test against measurement (Sakano et al., arXiv:1205.3005)."}, "notes": ["The bands, and so the gap, were made self-consistent with spin–orbit coupling, with no atom moved.", "The crystal has an inversion, which with time reversal keeps every level twofold, so no band's spins are split.", "Coordinates of k are in the reciprocal axes of the conventional cell.", "The remaining notes are on the crystal's structure and ground state.", "In our tests on compounds of Rh, Ir, Pd, Pt or Au with oxygen or a halogen, the gap in r²SCAN was typically 30 to 50% narrower than HSE06's, which may itself be too wide."], "values": {"r²SCAN_gap_without_the_coupling_eV": 1.35, "r²SCAN_gap_with_the_coupling_eV": 1.32, "valence_top_at": "Γ", "conduction_bottom_at": "zone-boundary point k = (0, 0, 1)", "valence_spin_splitting_meV": 0, "valence_spin_splitting_coefficient_α_eV_Å": 0, "conduction_spin_splitting_meV": 0, "conduction_spin_splitting_coefficient_α_eV_Å": 0}, "structure": {"cell": {"a": 7.423, "b": 8.084, "c": 10.387}, "sites": [["Rb", "4e", 0, 0.25, 0.594], ["Pb", "4a", 0, 0, 0], ["Rh", "4c", 0.25, 0.25, 0.25], ["F", "4e", 0, 0.25, 0.1813], ["F", "4e", 0, 0.25, 0.8746], ["F", "16j", 0.2098, 0.0779, 0.3818]], "relaxed_in": "r²SCAN", "starting_structure": "a calculated one from the Alexandria database"}, "ground_state": {"method": "r²SCAN", "program": "dft", "energy_above_hull_meV_per_atom": 33, "magnetic_order": "none"}, "notes_on_the_results": {"notes": ["Without the coupling, neither edge is a threefold level that lies clear of the other bands, so no split-off energy is given."]}, "run_times": {"this_property": ["r²SCAN+SOC single point with band energies (18 atoms, 3×3×3 k-mesh, with a search for the band edges over many further k-points): 17 s on 16 vCPUs (Intel Xeon)."]}}